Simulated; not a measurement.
{"formula": "Y3MgFe", "space_group": "C2/m", "property": "magnetic moments under pressure", "method": {"name": "r²SCAN, from cells of slightly less and more volume with the shape and atoms relaxed, at 0 K", "program": "dft", "known_error": "In our tests of r²SCAN on three strongly magnetic metals, the net moment's fall with pressure was within 12% of the measured one in two of them, but three times too small in YFe₂, and in 29 crystals whose d ln m/d ln V was 1 or more, another meta-GGA found no magnetic order in half, and typically differed by a factor of two in the rest."}, "notes": ["The remaining notes are on the crystal's structure and ground state.", "r²SCAN puts the magnetic metals Cr, Fe and Co too low in energy beside many of their compounds, so one that has been made can seem unstable, most of all where that element is among its competing phases.", "r²SCAN can give a metal moments that are too large, or that the real one lacks, and can choose the wrong order."], "values": {"log_moment_slope_with_log_volume": 0.71, "hydrostatic_bulk_modulus_GPa": 41.3}, "structure": {"cell": {"a": 16.6, "b": 3.622, "c": 9.081, "beta": 92.39}, "sites": [["Y", "4i", 0.0606, 0, 0.2372], ["Y", "4i", 0.2496, 0, 0.798], ["Y", "4i", 0.3981, 0, 0.4362], ["Mg", "4i", 0.4081, 0, 0.0662], ["Fe", "4i", 0.216, 0, 0.4402]], "relaxed_in": "r²SCAN", "starting_structure": "a calculated one from the Alexandria database"}, "ground_state": {"method": "r²SCAN", "program": "dft", "energy_above_hull_meV_per_atom": 81, "magnetic_order": "antiferromagnetic"}, "notes_on_the_results": {"notes": ["With 2% less and more volume (steps of 0.02 in ln V), and the shape and atoms relaxed, in the same magnetic order, the pressure changes by +0.86 and −0.79 GPa, which is a bulk modulus of 41.3 GPa. Each 1% of volume changes a by 0.27%, b by 0.47% and c by 0.26%, and the angles too.", "The integral of the spin density's size, which is 0.92 μB per atom, changes by −1.49% when squeezed and by +1.34% when stretched, so d ln m/d ln V is 0.71."]}, "run_times": {"this_property": ["r²SCAN relaxation in a fixed cell, 7 runs (20 atoms, 160 k-points, spin-polarised): from 3.0 min to 13 min (both of those: 4 steps) on 16 vCPUs, summing to 47 min."]}}